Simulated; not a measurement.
{"formula": "Hf5Ti5Ge6", "space_group": "Amm2", "property": "plasma frequency and Fermi velocity", "method": {"name": "r²SCAN", "program": "The DFT code and BoltzTraP2 26.3.1", "known_error": "In our tests on 28 metals, its plasma frequencies missed the measured ones by 13% in the median and were mostly too high, most of all in the magnets Fe and FeSn, at 1.7 and 2.6 times the measured."}, "notes": ["BoltzTraP2 interpolated the bands from 344 irreducible k-points. The sums over the Fermi surface are at 300 K, without spin–orbit coupling. The plasma frequency is Drude's, unscreened. All electrons are taken to have one mean free path λ, which isn't calculated. Correlations that make electrons heavier are left out."], "structure": {"cell": {"a": 5.311, "b": 13.361, "c": 7.817}, "sites": [["Hf", "2a", 0, 0, 0], ["Hf", "4d", 0, 0.123, 0.3769], ["Hf", "4e", 0.5, 0.1243, 0.1288], ["Ti", "2b", 0.5, 0, 0.5142], ["Ti", "8f", 0.2503, 0.1673, 0.754], ["Ge", "2a", 0, 0, 0.6487], ["Ge", "2b", 0.5, 0, 0.8547], ["Ge", "4d", 0, 0.1986, 0.0553], ["Ge", "4e", 0.5, 0.1941, 0.4529]], "relaxed_in": "r²SCAN", "starting_structure": "a calculated one from the Alexandria database"}, "values": {"plasma_frequency_eV": 2.47, "rms_fermi_velocity_1e5_m_per_s": 3.04, "resistivity_times_mean_free_path_1e-16_ohm_m2": 25.7, "lowest_plasma_frequency_eV": 2.23, "highest_plasma_frequency_eV": 2.91, "resistivity_times_mean_free_path_along_best_axis_1e-16_ohm_m2": 18.4, "resistivity_times_mean_free_path_along_worst_axis_1e-16_ohm_m2": 32.1}, "ground_state": {"method": "r²SCAN", "program": "dft", "energy_above_hull_meV_per_atom": 2, "magnetic_order": "none"}, "notes_on_the_results": {"notes": ["The plasma frequency is 2.91 eV along a, 2.23 along b and 2.23 along c, with a root mean square of 2.47. On their own k-mesh, these sums have 0.44 states per eV and atom at the Fermi level.", "The resistivity times λ is 18.4 × 10⁻¹⁶ Ω m² along a, 32.0 along b and 32.1 along c, with a harmonic mean of 25.7."]}, "run_times": {"this_property": ["r²SCAN single point with band energies, 5 runs (16 atoms, 150 k-points): from 18 s (bands at 60 k-points) to 66 s (bands at 320 k-points) on 16 vCPUs, summing to 4.1 min.", "BoltzTraP2, band interpolation and Boltzmann transport, 3 runs (16 atoms, 8 bands): from 3 s (150 irreducible k-points) to 4 s (60 irreducible k-points) on 4 vCPUs (AMD EPYC), summing to 10 s.", "Together these used 67 vCPU-minutes."]}}